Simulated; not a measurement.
{"formula": "Y5ScZn4", "space_group": "Pmmm", "property": "electric field gradients and quadrupole couplings", "method": {"name": "r²SCAN", "program": "dft", "known_error": "In our tests on 74 crystals, none a known magnet or with a U, 83 quadrupole couplings lay typically 10% from the measured ones, but small ones can be far off, and in four salts with nearly degenerate d orbitals Fe's Mössbauer splittings were mostly 1.6 to 3 times too large."}, "notes": ["The gradients are those of the magnetic state, whose order, uneven filling of the orbitals or slight distortion can give a site a gradient or an asymmetry that the structure's symmetry forbids.", "The remaining notes are on the crystal's structure and ground state.", "r²SCAN can give a metal moments that are too large, or that the real one lacks, and can choose the wrong order."], "caution": "Some of these results are doubtful; see the notes after them.", "values": {"sites": null}, "structure": {"cell": {"a": 3.545, "b": 14.253, "c": 19.062}, "sites": [["Y", "1a", 0, 0, 0], ["Y", "1e", 0, 0.5, 0], ["Y", "2m", 0, 0.25, 0], ["Y", "2q", 0, 0, 0.1873], ["Y", "2q", 0, 0, 0.3728], ["Y", "2r", 0, 0.5, 0.1875], ["Y", "2r", 0, 0.5, 0.3733], ["Y", "4u", 0, 0.2503, 0.187], ["Y", "4u", 0, 0.2497, 0.3754], ["Sc", "2p", 0.5, 0.1171, 0.5], ["Sc", "2p", 0.5, 0.3799, 0.5], ["Zn", "4v", 0.5, 0.1252, 0.0946], ["Zn", "4v", 0.5, 0.1262, 0.281], ["Zn", "4v", 0.5, 0.374, 0.2823], ["Zn", "4v", 0.5, 0.375, 0.0941]], "relaxed_in": "r²SCAN", "starting_structure": "a calculated one from the Alexandria database"}, "ground_state": {"method": "r²SCAN", "program": "dft", "energy_above_hull_meV_per_atom": 29, "magnetic_order": "ferrimagnetic"}, "notes_on_the_results": {"notes": ["The gradients are for atoms at rest. Vzz is the tensor's principal value of largest size, in 10²¹ V/m², and η its asymmetry. C_Q is the size of eQVzz/h, for ⁴⁵Sc, which has spin 7/2 and Q = −220 mb (Stone, IAEA, INDC(NDS)-0833, 2021). A site's number counts its element's sites in the structure's order. None is given as a value, since a gradient at Sc didn't settle.", "The gradient at Sc1 didn't settle, since its Vzz of about −0.37 changes by 0.45 on a coarser mesh of k-points.", "The gradient at Sc2 didn't settle, since its Vzz of about +0.19 changes by 0.12 on a coarser mesh of k-points.", "Vzz at other sites: Y1 +0.18 (with η = 0.99, so of unsure sign), Y2 +0.23, Y3 +0.24, Y4 +0.61, Y5 −1.03, Y6 −0.34, Y7 −0.64, Y8 +0.24, Y9 +1.30 (with η = 0.90, so of unsure sign), Zn1 −0.10, Zn2 −0.30, Zn3 −0.46, Zn4 +0.13 (with η = 0.91, so of unsure sign). Vzz at Y1, Y2, Y4, Y6, Y7, Y8, Y9, Zn1, Zn2 and Zn4 is unsure, since it changes much with the k-points.", "At another element's site that isn't called unsure, a coarser mesh of k-points may change the gradient by up to a quarter, or by 0.04 × 10²¹ V/m² where it is small.", "The remaining notes are on the crystal's structure and ground state.", "The crystal's relaxation began in space group P4/mmm with 10 atoms in the primitive cell, and didn't keep that symmetry.", "Against the structure on which the magnetic orders were first compared, the lowest one's relaxation shifts atoms by up to 0.11 Å."]}, "run_times": {"this_property": ["r²SCAN single point with electric field gradients, 2 runs (40 atoms, spin-polarised): 8.3 min (120 k-points) and 9.8 min (72 k-points) on 16 vCPUs (AMD EPYC)."]}}